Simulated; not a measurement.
{"formula": "K4V2O7", "space_group": "C2/m", "property": "effective masses", "method": {"name": "r²SCAN without spin–orbit coupling or phonons, as the bare bands' conductivity masses, averaged over each edge's carriers at 300 K", "program": "The DFT code and BoltzTraP2 26.3.1"}, "notes": ["A carrier's mass is the harmonic mean over directions.", "The distance to the next band is the least at one k-point, among the states within 0.1 eV of the edge.", "A density-of-states mass gives the effective density of states at 300 K, and can lie under the conductivity mass where a band isn't parabolic.", "Coordinates of k are in the reciprocal axes of the conventional cell.", "The remaining notes are on the crystal's structure and ground state.", "In a chromate or an alkali metal's vanadate, the gap in r²SCAN can be too wide, as four were by 15 to 23% in our tests."], "caution": "Some of these results are doubtful; see the notes after them.", "values": {"electron_mass_mₑ": 5.2, "electron_masses_by_direction_mₑ": {"along b": 4.0, "at 8° from the normal to the bc plane": 4.8, "at 8° from c": 8.6}, "electron_density_of_states_mass_mₑ": 5.0, "effective_density_of_conduction_states_at_300_K_per_cm3": 2.8e+20, "conduction_bottom_at": "zone-boundary point k = (1, 0, 0)", "distance_to_the_next_conduction_band_eV": 0.02, "hole_mass_mₑ": 5.8, "hole_masses_by_direction_mₑ": {"normal to the bc plane": 4.6, "along b": 5.1, "along c": 9.9}, "hole_density_of_states_mass_mₑ": 5.2, "effective_density_of_valence_states_at_300_K_per_cm3": 3e+20, "valence_top_at": "Γ", "distance_to_the_next_valence_band_eV": 0.07}, "structure": {"cell": {"a": 10.324, "b": 6.2, "c": 7.211, "beta": 102.11}, "sites": [["K", "2a", 0, 0, 0], ["K", "2c", 0, 0, 0.5], ["K", "4i", 0.3236, 0, 0.3011], ["V", "4i", 0.3624, 0, 0.7975], ["O", "2b", 0, 0.5, 0], ["O", "4i", 0.2139, 0, 0.8587], ["O", "8j", 0.1198, 0.2781, 0.3289]], "relaxed_in": "r²SCAN", "starting_structure": "a calculated one from the Materials Project"}, "ground_state": {"method": "r²SCAN", "program": "dft", "energy_above_hull_meV_per_atom": 0, "magnetic_order": "none"}, "notes_on_the_results": {"on_the_method": {"known_error": "We have no test on bands as narrow as its electrons' and holes', whose masses depend strongly on the functional, and whose real carriers often hop as small polarons."}}, "run_times": {"this_property": ["r²SCAN single point with band energies, 4 runs (13 atoms, 48 k-points): from 8 s (bands at 72 k-points) to 18 s (bands at 320 k-points) on 16 vCPUs (AMD EPYC), summing to 56 s.", "BoltzTraP2, band interpolation and Boltzmann transport (13 atoms, 6 bands, 335 irreducible k-points): 4 s on 4 vCPUs (AMD EPYC).", "Together these used 15 vCPU-minutes."]}}